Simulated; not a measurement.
{"series": "As in place of Si at the dislocations of 3C-SiC", "what_changes": "the dislocation", "about": "These values are gathered from the members' own records, and the series may have further members that aren't given here. A pair of members is compared in the methods that have both. The methods disagree on it if two put it in opposite orders, each by more than any stated margin, and it's otherwise too close to tell if one is within that margin. Signs are counted likewise. A percentage is null where the mean size is within the margin. Agreement between methods doesn't show that they're right.", "quantities": [{"quantity": "the binding energy at the best place found, with the Fermi level at mid-gap unless a note says otherwise, in eV (positive for attraction)", "methods_and_checks": ["Plane-wave PAW DFT, on periodic arrays of dislocations 1 to 4 nm apart. r²SCAN relaxed the structures, and the other methods are single points. This kind of calculation missed its small check against measurements. In Si, r²SCAN binds neutral O 44% and neutral B 90% more strongly than measured, and neutral Au 53% more weakly, though measurements average over sites. A weaker check of sites, mostly against images of nitride alloys, passed with 9 of 10: in eight cases in GaN, AlN and diamond (four from one experiment) r²SCAN puts the solute on the observed side of the core, as its size alone would, and in GaN it picks the dislocation that gathers more Al, but not the one that gathers more Mg. Binding energies in other hosts, and the charge levels, are unchecked."], "members": [{"member": "90° Shockley partial (C core; double period)", "note": "Its charge is +1 at the core and +1 in the perfect crystal.", "r²SCAN": 0.26, "HSE06": 0.25, "dielectric-dependent r²SCAN hybrid": 0.25}, {"member": "90° Shockley partial (Si core; double period)", "note": "Its charge is +1 at the core and +1 in the perfect crystal.", "r²SCAN": 0.91, "HSE06": 0.86, "dielectric-dependent r²SCAN hybrid": 0.91}, {"member": "30° Shockley partial (C core)", "note": "Its charge is +1 at the core and +1 in the perfect crystal.", "r²SCAN": 0.18, "HSE06": 0.18, "dielectric-dependent r²SCAN hybrid": 0.18}, {"member": "30° Shockley partial (Si core)", "note": "Its charge is +1 at the core and +1 in the perfect crystal.", "r²SCAN": 0.78, "HSE06": 0.74, "dielectric-dependent r²SCAN hybrid": 0.79}, {"member": "Lomer edge dislocation (C core)", "note": "Its charge is +1 at the core and +1 in the perfect crystal. Its record lists doubts.", "r²SCAN": 0.09, "HSE06": 0.08, "dielectric-dependent r²SCAN hybrid": 0.07}, {"member": "Lomer edge dislocation (Si core)", "note": "Its charge is +1 at the core and +1 in the perfect crystal. Its record lists doubts.", "r²SCAN": 0.78, "HSE06": 0.73, "dielectric-dependent r²SCAN hybrid": 0.79}, {"member": "perfect screw dislocation (glide set)", "note": "Its charge is +1 at the core and +1 in the perfect crystal.", "r²SCAN": 0.86, "HSE06": 0.81, "dielectric-dependent r²SCAN hybrid": 0.86}], "agreement": {"margin": 0.03, "all methods": {"on_each_member's_sign": {"agree": 7, "disagree": 0}, "on_each_pair's_order": {"agree": 20, "disagree": 0, "too_close_to_tell": 1}}, "HSE06 against r²SCAN": {"on_each_member's_sign": {"agree": 7, "disagree": 0}, "on_each_pair's_order": {"agree": 20, "disagree": 0, "too_close_to_tell": 1}, "mean_difference": -0.03, "mean_absolute_difference_as_percent_of_the_mean_size": 5.4, "mean_absolute_difference_in_changes_between_members_as_percent_of_their_mean_size": 6.2}, "dielectric-dependent r²SCAN hybrid against r²SCAN": {"on_each_member's_sign": {"agree": 7, "disagree": 0}, "on_each_pair's_order": {"agree": 20, "disagree": 0, "too_close_to_tell": 1}, "mean_difference": -0.00143, "mean_absolute_difference_as_percent_of_the_mean_size": 1.3, "mean_absolute_difference_in_changes_between_members_as_percent_of_their_mean_size": 3.0}}}]}